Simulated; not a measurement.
{"formula": "Ba3Sr4O7", "space_group": "Immm", "property": "lattice thermal conductivity", "of": {"temperature_K": 600}, "method": {"name": "the phonons' Boltzmann equation with three-phonon, four-phonon and isotope scattering, and wave-like tunnelling between branches, on forces from r²SCAN", "program": "The DFT code, phono3py 4.13 and FourPhonon 1.3, with our own scripts for the force constants", "known_error": "In our tests near 300 K, some in PBEsol, crystals that were too anharmonic for this method or had imaginary modes came out at 0.3 to 4 times the measured value."}, "notes": ["Ba and Sr are ordered here on sites with like surroundings, over which a real sample may mix them at random. The conductivity is the ordered model's. Scattering by disorder is left out, so the disordered alloy's may be several times lower, above all where it mixes unlike masses.", "An element's sites are numbered in the order in which the structure lists them.", "Wavevectors q are in the reciprocal axes of the conventional cell.", "The remaining notes are on the crystal's structure and ground state.", "The gap in r²SCAN is typically 20 to 30% too narrow, by our tests."], "caution": "Some of these results are doubtful; see the notes after them.", "values": {"conductivity_W_per_m_K": null}, "structure": {"cell": {"a": 3.763, "b": 5.336, "c": 26.466}, "sites": [["Ba", "2a", 0, 0, 0], ["Ba", "4i", 0, 0, 0.1451], ["Sr", "4i", 0, 0, 0.2852], ["Sr", "4i", 0, 0, 0.4282], ["O", "2d", 0.5, 0, 0.5], ["O", "4j", 0.5, 0, 0.0735], ["O", "4j", 0.5, 0, 0.2221], ["O", "4j", 0.5, 0, 0.3597]], "relaxed_in": "r²SCAN", "starting_structure": "a calculated one from the Materials Project"}, "ground_state": {"method": "r²SCAN", "program": "dft", "energy_above_hull_meV_per_atom": 36, "magnetic_order": "none"}, "notes_on_the_results": {"notes": ["The conductivity isn't settled, since at 600 K the calculated widths of its phonons are on average 18.7% of their frequencies, counting none as over 100%, and we trust this perturbation theory only up to 8%. Without four-phonon scattering, whose calculated rates are unsure once they are so high, the mean width would be 10.5%. The fitted force constants give no imaginary phonon.", "The solution itself came to 1.26 W/(m K), as a mean over directions. That and the figures below may be far off, and count as no values. In our tests, crystals that were too anharmonic mostly came out at 0.4 to 0.9 times their measured conductivities, but CuI at 4 times. The force constants were fitted to the forces in 100 randomly displaced supercells, with Born charges found by perturbation theory with r²SCAN.", "By direction, the solution came to 1.37 W/(m K) along a, 1.21 along b and 1.19 along c.", "The heat capacity is 2.13 MJ/(m³ K). In displacements as large as classical thermal motion's, the cubic forces are 24% of the harmonic ones. The strongest bonds set that figure, which says little of a loosely held atom. Over all the modes, most of which carry little heat, the phonons' widths are on average 18.7% of their frequencies, and would be 10.5% without four-phonon scattering. Four-phonon collisions make 25% of the scattering of those that carry the heat.", "Half of the heat is carried by phonons below 53 cm⁻¹, and nine tenths below 292, in a spectrum that reaches 451. Half is carried by free paths of over 4.5 nm, in modes that hold 0.86% of the heat capacity. Half is carried by phonons that are faster than 2.6 km/s, and half by those that live longer than 1.8 ps. These medians follow whichever modes still carry the heat, so more scattering can raise them.", "By frequency, in steps of 50 cm⁻¹ from zero, the shares of the heat are 47, 25, 10, 4, 2, 3, 4 and 3%, with 3% above 400. By branch, counted from the lowest at each wavevector, the first 6 carry 26, 15, 15, 5, 4 and 2%, and the other 36 together 33%.", "These are the 8 modes with the largest shares of the heat on this mesh of 594 wavevectors, each with its number of equivalent wavevectors, its frequency, speed and lifetime, and their joint share: branch 1 at q = (0, 0, 1/3), ×2, 11 cm⁻¹, 2.7 km/s, 92 ps, 4.6%; branch 2 at q = (0, 1/9, 0), ×2, 19 cm⁻¹, 2.7 km/s, 36 ps, 3.8%; branch 1 at q = (1/11, 0, 1/3), ×4, 25 cm⁻¹, 2.6 km/s, 19 ps, 3.5%; branch 1 at q = (0, 1/9, 0), ×2, 19 cm⁻¹, 2.7 km/s, 34 ps, 3.4%; branch 1 at q = (1/11, 0, 0), ×2, 23 cm⁻¹, 2.7 km/s, 24 ps, 3.1%; branch 3 at q = (0, 0, 1/3), ×2, 21 cm⁻¹, 5.0 km/s, 17 ps, 2.9%; branch 3 at q = (1/11, 0, 0), ×2, 41 cm⁻¹, 4.9 km/s, 4.6 ps, 1.8%; branch 3 at q = (1/11, 0, 1/3), ×4, 45 cm⁻¹, 4.7 km/s, 2.5 ps, 1.5%. The modes nearest Γ also stand for the longer waves that the mesh misses, so their shares, and those of the lowest frequencies, depend on the mesh. The four-phonon rates are sampled at random, so the lifetime and share of a mode that is scattered mostly that way can be far off.", "It would be 27% higher without four-phonon scattering, the same with one isotope of each element, and 1% lower by relaxation times, which treat every collision as resisting the flow. Tunnelling between modes gives 40% of it, or 0.50 W/(m K), which is left out of the shares of the heat above. Our own correction for the longest sound waves, which phono3py's mesh samples poorly, gives 7% of the conductivity. In grains of 100 nm, whose walls scatter every phonon, it is 1.13 W/(m K), or 90% as much. Of the heat in those grains, tunnelling aside, half is carried below 64 cm⁻¹ and nine tenths below 315, and the lowest three branches carry 48%. With the bulk crystal's tunnelling, the conductivity within such a grain is 1.27 W/(m K) along a, 1.08 along b and 1.05 along c. Tunnelling isn't calculated again for the mean values without four-phonon scattering, with one isotope of each element and in grains, but is held at 0.50 W/(m K).", "By the fitted force constants, the lowest optical mode at Γ is 55 cm⁻¹, moving the atoms mostly along a, with 75% of its kinetic energy on Ba (75% on Ba2) and 23% on Sr (21% on Sr2); and the lowest mode of the waves that double the cell, at the zone-boundary point q = (0, 0, 1), is 32 cm⁻¹, moving the atoms mostly along b, with 56% of its kinetic energy on Ba (29% on Ba1 and 27% on Ba2) and 35% on Sr (32% on Sr2). Under 40 cm⁻¹ the fit can be off by tens of cm⁻¹, and can hide a weak instability.", "At 600 K its phonons are strongly damped. Heat then also shifts their frequencies, which is left out, and can change the value by a third or more.", "A separate calculation of its harmonic spectrum, by frozen waves, found no imaginary mode at its own wavevectors."]}, "run_times": {"this_property": ["Drawing of randomly displaced supercells: 2 s on 4 vCPUs (AMD EPYC).", "r²SCAN single point, 54 runs: from 8 s to 17 s (both of those: 70 atoms, 4 k-points) on 16 vCPUs (AMD EPYC), summing to 11 min.", "r²SCAN single point, 50 runs: from 14 s (56 atoms, 2 k-points) to 27 s (56 atoms, 4 k-points) on 4 vCPUs (AMD EPYC), summing to 16 min.", "r²SCAN DFPT permittivity and Born charges with their ground state (14 atoms, 49 k-points, further k-points of its own for the field's response): 28 s on 4 vCPUs (AMD EPYC 9R45).", "phono3py and FourPhonon, phonon Boltzmann transport with three-phonon scattering and randomly sampled four-phonon processes, after a fit of force constants to given forces (14 atoms, 594 three-phonon q-points): 5.9 min on 16 vCPUs (AMD EPYC).", "Together these used 5.7 vCPU-hours."]}}